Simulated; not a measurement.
{"formula": "Cs4In3PuBr12", "space_group": "Im-3m", "property": "relaxed structure and formation energy", "method": {"name": "r²SCAN+rVV10", "program": "dft", "known_error": "On compounds of Pa to Cm in our tests, with or without rVV10, it missed over 50 measured formation enthalpies by 0.07 to 0.08 eV per atom and 147 volumes by 2.2% on average."}, "notes": ["A learned potential took the relaxation's first steps, and DFT finished it. No distortion of lower symmetry was looked for, except any that an order of spins or orbitals brings, so the crystal may be unstable against one.", "The values with spin–orbit coupling rest on a further run, with no atom moved and the spins started along c. All the others leave it out. With Pa to Cm we haven't tested the coupling's effect on the formation energy against measurement, and it can differ much between functionals and between programs.", "The hull is built from a list of measured and predicted phases of these elements, in the same method. Most of those were relaxed by a learned potential and then loosely by DFT, which in a few left the potential's cell as it was.", "In our tests the cohesive energies of Th to Cm missed by up to 1 eV per atom.", "The density takes Pu's mass number as 244.", "The states at the Fermi level are averaged over about 0.1 eV.", "A label such as Br1 counts that element's sites, in the structure's order.", "The formation energy is relative to bcc Cs, fcc In, distorted δ-Pu (not its usual form, antiferromagnetic in r²SCAN+rVV10, unlike the real metal) and solid Br₂.", "Our list of phases has no other structure of this formula, so none was compared.", "A partly filled 5f shell has several states in r²SCAN, and a calculation can end in one that is up to 0.1 eV per atom above the lowest, with another gap and another ranking of the magnetic orders. In our tests, r²SCAN's volumes for metals with moments on plutonium ran from 6% too small to 10% too large.", "The moments on plutonium are the spins alone, without the orbital moment, which opposes the spin and is usually as large or larger. The real moments on plutonium, and their order, may be quite different, and in many such metals they vanish. With five 5f electrons plutonium's real moment is about 1 μB at most, and with six it is zero, so a larger spin here doesn't mean a larger real moment.", "Plutonium has no stable isotope, so this crystal is radioactive.", "DFT can miss strong correlation in the 5f bands of plutonium, so the real states at the Fermi level may be quite different.", "Without a U, r²SCAN+rVV10 can turn an insulating oxide or halide with moments into a metal.", "r²SCAN+rVV10 can give a metal moments that are too large, or that the real one lacks, and can choose the wrong order."], "caution": "Some of these results are doubtful; see the notes after them.", "values": {"formation_energy_eV_per_atom": -1.558, "energy_above_hull_meV_per_atom": 51, "cohesive_energy_eV_per_atom": 3.18, "band_gap_eV": 0.0, "states_at_fermi_level_per_eV_per_atom": 0.1, "unenhanced_sommerfeld_coefficient_mJ_per_K2_per_mol_of_atoms": 0.24, "density_g_per_cm3": 4.55, "volume_Å3_per_atom": 37.96, "magnetic_order": "ferromagnetic", "kind_of_order_is_decided_in_this_method": true, "net_moment_μB_per_formula_unit": 5.08, "formation_energy_with_spin_orbit_eV_per_atom": -1.548, "band_gap_with_spin_orbit_eV": 0.0, "states_at_fermi_level_with_spin_orbit_per_eV_per_atom": 0.07, "dimensions_of_bonding": 3, "is_polar": false, "nearest_neighbours_Å": {"Pu–Br": 2.82, "In–Br": 2.87, "Cs–Br": 4.06}, "neighbours": {"Cs": "12 Br at 4.06 Å [CsBr₁₂ cuboctahedron]", "In": "6 Br (4 at 2.87 and 2 at 2.92 Å) [InBr₆ octahedron]", "Pu": "6 Br at 2.82 Å [PuBr₆ octahedron]", "Br1": "2 In at 2.87 Å (180° apart) and 4 Cs at 4.06 Å", "Br2": "1 Pu at 2.82 Å, 1 In at 2.92 Å and 4 Cs at 4.06 Å"}, "lowest_mixture_of_other_formulas": [{"formula": "Cs3PuBr6", "space_group": "P2_1/c", "share_of_atoms": 0.4, "formation_energy_eV_per_atom": -2.055, "structure_is_by_analogy": true}, {"formula": "Cs3In2Br9", "space_group": "P6_3/mmc", "share_of_atoms": 0.35, "formation_energy_eV_per_atom": -1.537, "structure_is_from": "Alexandria"}, {"formula": "InBr", "space_group": "Cmcm", "share_of_atoms": 0.2, "formation_energy_eV_per_atom": -0.741, "structure_is_from": "the Materials Project"}, {"formula": "CsPu2Br7", "space_group": "Pnma", "share_of_atoms": 0.05, "formation_energy_eV_per_atom": -1.999, "structure_is_by_analogy": true}], "energy_above_that_mixture_meV_per_atom": 51}, "structure": {"cell": {"a": 11.494}, "sites": [["Cs", "8c", 0.25, 0.25, 0.25], ["In", "6b", 0, 0.5, 0.5], ["Pu", "2a", 0, 0, 0], ["Br", "12d", 0.25, 0, 0.5], ["Br", "12e", 0.2456, 0, 0]], "relaxed_in": "r²SCAN+rVV10", "before_relaxation": {"source": "a calculated one from the Alexandria database", "space_group": "Im-3m", "cell": {"a": 11.727}, "sites": [["Cs", "8c", 0.25, 0.25, 0.25], ["In", "6b", 0, 0.5, 0.5], ["Pu", "2a", 0, 0, 0], ["Br", "12d", 0.25, 0, 0.5], ["Br", "12e", 0.243, 0, 0]]}}, "notes_on_the_results": {"notes": ["Through its 6 Br, In shares corners with 4 In (In–Br–In 180°) and 2 Pu. Through its 6 Br, Pu shares corners with 6 In. That count leaves out Cs.", "A distortion to a lower symmetry shifts atoms by up to 0.01 Å, which is averaged out in the structure that is given."]}, "run_times": {"relaxation_and_ground_state": ["The learned potential PET-OMat, first guess at the structure, which DFT may not use (20 atoms): 7 s on 4 vCPUs (Intel Xeon).", "r²SCAN+rVV10 single point, 3 runs (20 atoms, spin-polarised): from 46 s (3×3×3 k-mesh, light settings) to 2.3 min (3×3×3 k-mesh) on 4 vCPUs (Intel Xeon), summing to 4.1 min.", "r²SCAN+rVV10 single point, 10 runs (spin-polarised, light settings): from 16 s (20 atoms, 3×3×3 k-mesh) to 1.9 min (40 atoms, 16 k-points) on 16 vCPUs, summing to 9.1 min.", "r²SCAN+rVV10 relaxation, 9 runs (spin-polarised): from 1.8 min (20 atoms, 4×4×4 k-mesh, 6 steps) to 23 min (40 atoms, 75 k-points, 4 steps) on 16 vCPUs, summing to 75 min.", "r²SCAN+rVV10 single point with band energies (20 atoms, 5×5×5 k-mesh, bands at 36 k-points, spin-polarised): 2.5 min on 16 vCPUs (Intel Xeon).", "r²SCAN+rVV10 single point with density of states (20 atoms, 3×3×3 k-mesh, 6×6×6 k-mesh for the density of states, spin-polarised): 90 s on 16 vCPUs (Intel Xeon).", "r²SCAN+rVV10+SOC single point with density of states (20 atoms, 3×3×3 k-mesh, 6×6×6 k-mesh for the density of states): 14 min on 16 vCPUs (Intel Xeon).", "Together these used 28 vCPU-hours."]}}